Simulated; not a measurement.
{"formula": "Mn3Rh13", "space_group": "Amm2", "property": "altermagnetism and spin splitting", "method": {"name": "r²SCAN", "program": "dft", "known_error": "Its classing of a given order agreed with a second analysis for all 137 antiferromagnets in our tests, so it is as sure as the calculated order and structure."}, "notes": ["The remaining notes are on the crystal's structure and ground state.", "r²SCAN can give a metal moments that are too large, or that the real one lacks, and can choose the wrong order."], "structure": {"cell": {"a": 7.634, "b": 7.553, "c": 7.619}, "sites": [["Mn", "2a", 0, 0, 0], ["Mn", "4c", 0.2516, 0, 0.2551], ["Rh", "2a", 0, 0, 0.5066], ["Rh", "2b", 0.5, 0, 0.0015], ["Rh", "2b", 0.5, 0, 0.5035], ["Rh", "4c", 0.2497, 0, 0.7535], ["Rh", "4d", 0, 0.2484, 0.2525], ["Rh", "4e", 0.5, 0.2502, 0.2541], ["Rh", "8f", 0.2505, 0.2498, 0.0036]], "relaxed_in": "r²SCAN", "starting_structure": "a calculated one from the Alexandria database"}, "values": {"is_altermagnet": false, "largest_spin_moment_within_a_sphere_μB": 3.73}, "ground_state": {"method": "r²SCAN", "program": "dft", "energy_above_hull_meV_per_atom": 22, "magnetic_order": "antiferromagnetic"}, "notes_on_the_results": {"notes": ["In the calculated order, spins are opposed in all of the Mn1–Mn2 pairs at 2.73 Å and in all of the Mn2–Mn2 pairs at 3.79 Å. An element's sites are numbered as they come in the structure. The real crystal's pattern can be another.", "It isn't an altermagnet, since a translation takes one spin's atoms to the other's, which makes the two spins' bands the same at every k-point. None of the orders that were searched is one."]}}